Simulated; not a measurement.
{"formula": "Sr5AgO6", "space_group": "C2/m", "property": "electric field gradients and quadrupole couplings", "method": {"name": "r²SCAN", "program": "dft", "known_error": "In our tests on 74 crystals, none a known magnet or with a U, 83 quadrupole couplings lay typically 10% from the measured ones, but small ones can be far off, and in four salts with nearly degenerate d orbitals Fe's Mössbauer splittings were mostly 1.6 to 3 times too large."}, "notes": ["The gradients are for atoms at rest. Vzz is the tensor's principal value of largest size. A coupling is the size of eQVzz/h, for the isotope's tabulated quadrupole moment Q (Stone, IAEA, INDC(NDS)-0833, 2021). A site's number counts its element's sites in the structure's order.", "The gradients are those of the magnetic state, whose order, uneven filling of the orbitals or slight distortion can give a site a gradient or an asymmetry that the structure's symmetry forbids. Where it makes a site's atoms differ, the largest is given. An NQR line leaves out the hyperfine field of that order, which would split it.", "The remaining notes are on the crystal's structure and ground state.", "r²SCAN can choose the wrong magnetic order, or give one to a crystal that really has none."], "caution": "The crystal's structure or ground state is in some doubt; see the notes after the results.", "structure": {"cell": {"a": 6.353, "b": 10.61, "c": 6.352, "beta": 112.22}, "sites": [["Ag", "2a", 0, 0, 0], ["Sr", "2d", 0, 0.5, 0.5], ["Sr", "4g", 0, 0.3361, 0], ["Sr", "4h", 0, 0.1616, 0.5], ["O", "4i", 0.2633, 0, 0.7289], ["O", "8j", 0.2371, 0.1623, 0.2406]], "relaxed_in": "r²SCAN", "starting_structure": "a calculated one from the Alexandria database"}, "values": {"sites": {"Ag": {"Vzz_1e21_V_per_m2": -7.16, "asymmetry": 0.09}, "Sr1": {"Vzz_1e21_V_per_m2": 5.18, "asymmetry": 0.47, "isotope": "87Sr", "quadrupole_coupling_size_MHz": 38.2, "highest_NQR_line_MHz": 6.25}, "Sr2": {"Vzz_1e21_V_per_m2": 5.88, "asymmetry": 0.44, "isotope": "87Sr", "quadrupole_coupling_size_MHz": 43.4, "highest_NQR_line_MHz": 7.12}, "Sr3": {"Vzz_1e21_V_per_m2": 1.18, "asymmetry": 0.69, "isotope": "87Sr", "quadrupole_coupling_size_MHz": 8.73, "highest_NQR_line_MHz": 1.4}, "O1": {"Vzz_1e21_V_per_m2": 1.58, "asymmetry": 0.4, "Vzz_axis": "towards a neighbouring Sr", "isotope": "17O", "quadrupole_coupling_size_MHz": 0.977, "highest_NQR_line_MHz": 0.284}, "O2": {"Vzz_1e21_V_per_m2": 8.67, "asymmetry": 0.3, "Vzz_axis": "along its bonds to Ag and Sr", "isotope": "17O", "quadrupole_coupling_size_MHz": 5.37, "highest_NQR_line_MHz": 1.58}}}, "ground_state": {"method": "r²SCAN", "program": "dft", "energy_above_hull_meV_per_atom": 78, "magnetic_order": "antiferromagnetic", "kind_of_order_is_decided_in_this_method": false}, "notes_on_the_results": {"notes": ["By Löwdin's projections, O1's p orbital along the axis of Vzz holds 1.65 electrons, and the two across it 1.67 each on average; O2's p orbital along the axis of Vzz holds 1.52 electrons, and the two across it 1.72 each on average. These counts move charge from anions to cations, so they compare only between sites with like neighbours, and to about 0.03 electron. In our tests an imbalance of under 0.2 electron followed the gradient poorly.", "The remaining notes are on the crystal's structure and ground state.", "The magnetic order is undecided, since the lowest states are too close to rank with confidence.", "The gap depends on the order: in r²SCAN and on the same k-points, another state, with a net moment of 1.0 μB per formula unit, has a gap that is 0.14 eV narrower.", "Without a U, the gap in r²SCAN of a compound with moments on an open d shell can be several times too narrow."]}, "run_times": {"this_property": ["r²SCAN single point with electric field gradients (24 atoms, 108 k-points, spin-polarised): 22 s on 16 vCPUs (AMD EPYC).", "r²SCAN single point (24 atoms, 108 k-points, spin-polarised): 35 s on 16 vCPUs (AMD EPYC).", "Together these used 15 vCPU-minutes."]}}